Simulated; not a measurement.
{"formula": "BaMoO4", "space_group": "I4_1/a", "property": "band gap", "method": {"name": "HSE06, without phonons or spin–orbit coupling, but for the values that name the coupling", "program": "dft", "known_error": "In our tests on 35 oxides of early transition metals to which it gave over 4 eV, HSE06's gap was always wider than the measured one, mostly an edge of absorption, by 1.0 eV on average."}, "caution": "The crystal's structure or ground state is in some doubt; see the notes after the results.", "values": {"band_gap_eV": 5.59, "gap_type": "direct", "valence_top_at": "Γ", "conduction_bottom_at": "Γ", "least_direct_gap_eV": 5.59, "band_gap_with_spin_orbit_eV": 5.58}, "measured": ["The measured optical gap is 4.43 eV, at an unstated temperature, by optical absorption, on a single crystal, taken here to be of the form with space group I4_1/a (Monteseguro et al., 2019).", "A measured optical gap includes the effect of vibrations, which usually narrow it, by as much as 1 eV in the widest gaps. The exciton's binding lowers it too, and only some calculations include that. It can lie above a calculated one where the gap is indirect or forbidden, or where it is read from a Tauc plot, which depends on the kind of transition that is assumed.", "Measured: optical gap 4.47 eV (scheelite, powder, ball-milled 30 min at 850 rpm, crystallite size 27 nm, UV-Vis absorption).", "Measured: optical gap 4.5 eV (scheelite, powder, ball-milled 5 h at 500 rpm, crystallite size 24 nm, UV-Vis absorption)."], "structure": {"origin_choice": 2, "cell": {"a": 5.615, "c": 12.761}, "sites": [["Ba", "4a", 0, 0.25, 0.125], ["Mo", "4b", 0, 0.25, 0.625], ["O", "16f", 0.1209, 0.0177, 0.7025]], "relaxed_in": "r²SCAN", "starting_structure": "a measured one from the Crystallography Open Database"}, "ground_state": {"method": "r²SCAN", "program": "dft", "energy_above_hull_meV_per_atom": 0, "band_gap_eV": 4.51, "magnetic_order": "none"}, "notes_on_the_results": {"notes": ["The gap with spin–orbit coupling is HSE06's, less the 0.01 eV that the coupling takes from the gap in r²SCAN on this structure.", "The remaining notes are on the crystal's structure and ground state.", "Learned potentials relaxed some other structures of this formula and put them higher, and DFT didn't calculate them, so one may still be lower."]}, "run_times": {"this_property": ["HSE06 single point with band energies (12 atoms, 32 k-points, bands at 1 k-point): 41 s on 16 vCPUs (Intel Xeon).", "r²SCAN+SOC single point with band energies (12 atoms, 4×4×4 k-mesh, with a search for the band edges): 73 s on 16 vCPUs (Intel Xeon).", "Together these used 30 vCPU-minutes.", "Of these, the runs added for a study of the band edges with spin–orbit coupling used 19 vCPU-minutes."]}}